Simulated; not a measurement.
{"formula": "K3DyY2O6", "space_group": "C2/m", "property": "electric field gradients and quadrupole couplings", "method": {"name": "r²SCAN", "program": "our DFT code", "known_error": "In our tests on 74 crystals, 83 quadrupole couplings of various elements lay typically 10% from the measured ones, and within 25% four times in five, though small ones can be far off."}, "notes": ["The gradients are for atoms at rest. Vzz is the tensor's principal value of largest size. A coupling is the size of eQVzz/h, for the isotope's tabulated quadrupole moment Q (Stone, IAEA, INDC(NDS)-0833, 2021). A site's number counts its element's sites in the structure's order.", "Any hyperfine field from the 4f moments of Dy is left out.", "The remaining notes are on the crystal's structure and ground state.", "Dy is calculated as trivalent, with its 4f electrons held in the core, so their moment and levels are left out. Its PAW file is pslibrary's, regenerated with an added f projector that was set by agreement with VASP.", "The gap in r²SCAN is usually too narrow, but the 4f levels that are left out, above all Pr's and Tb's, can really lie inside a wide gap, and make the real one narrower still."], "structure": {"cell": {"a": 5.984, "b": 10.365, "c": 6.508, "beta": 107.85}, "sites": [["K", "2a", 0, 0, 0], ["K", "4g", 0, 0.3334, 0], ["Dy", "2d", 0, 0.5, 0.5], ["Y", "4h", 0, 0.1667, 0.5], ["O", "4i", 0.2289, 0, 0.6863], ["O", "8j", 0.2287, 0.3334, 0.6863]], "relaxed_in": "r²SCAN", "starting_structure": "a calculated one from the Alexandria database"}, "values": {"sites": {"K1": {"Vzz_1e21_V_per_m2": -4.05, "asymmetry": 0.0, "Vzz_axis": "at 46° to its shortest bond (to O)", "isotope": "39K", "quadrupole_coupling_size_MHz": 5.9, "highest_NQR_line_MHz": 2.95}, "K2": {"Vzz_1e21_V_per_m2": -4.05, "asymmetry": 0.0, "Vzz_axis": "at 46° to its shortest bond (to O)", "isotope": "39K", "quadrupole_coupling_size_MHz": 5.9, "highest_NQR_line_MHz": 2.95}, "Dy": {"Vzz_1e21_V_per_m2": null}, "Y": {"Vzz_1e21_V_per_m2": 8.35, "asymmetry": 0.0}, "O1": {"Vzz_1e21_V_per_m2": 0.32, "asymmetry": 0.34, "isotope": "17O", "quadrupole_coupling_size_MHz": 0.201, "highest_NQR_line_MHz": 0.059}, "O2": {"Vzz_1e21_V_per_m2": 0.32, "asymmetry": 0.33, "isotope": "17O", "quadrupole_coupling_size_MHz": 0.201, "highest_NQR_line_MHz": 0.059}}}, "ground_state": {"method": "r²SCAN", "program": "our DFT code", "energy_above_hull_meV_per_atom": 0, "magnetic_order_without_4f_moments": "none"}, "notes_on_the_results": {"notes": ["In 10²¹ V/m², Vzz comes out as +17.6 (asymmetry 0.00) at Dy. That isn't given as a value, since the 4f electrons are frozen as a round shell, which leaves out their own gradient."]}, "run_times": {"this_property": ["Our DFT code, r²SCAN single point with electric field gradients (12 atoms, 192 k-points): 27 s on 4 vCPUs (Intel Xeon)."]}}